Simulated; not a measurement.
{"material": "amorphous Si₂₁Ge₁₂Te₃₈Se₂₉", "nominal_atomic_percent": {"Ge": 12.0, "Se": 29.0, "Si": 21.0, "Te": 38.0}, "how_its_cells_were_made": "A learned potential (a NEP) cooled 6 melts of about 100 atoms (starting temperature 1200 K) at 0.7 K/ps, under 0.3 GPa, and another, PET-MAD, annealed them. VASP, in r²SCAN+rVV10 without spin, then relaxed each glass's atoms and volume at 0 K. The melts were cooled under a load, which was chosen to bring six trial glasses near their measured densities. So fast a quench leaves more disorder than a real glass has, and the composition may really crystallise or unmix.", "cell": "Number 2 of 6. One cell's values scatter about the glass's.", "atoms_in_the_cell": {"Ge": 12, "Se": 29, "Si": 21, "Te": 38}, "structure": {"method": "A learned potential's quench, last relaxed in r²SCAN+rVV10 by our DFT code.", "cubic_cell_side_angstrom": 15.013, "positions_angstrom": {"Ge": [[13.93, 2.94, 4.5], [7.97, 4.5, 4.49], [7.05, 14.29, 11.88], [4.98, 7.84, 1.43], [12.66, 13.99, 4.81], [0.96, 1.47, 9.14], [3.53, 8.55, 11.8], [0.47, 4.48, 1.55], [12.04, 12.4, 14.81], [7.08, 6.75, 4.28], [10.62, 1.31, 13.33], [8.75, 5.98, 7.97]], "Se": [[7.5, 7.91, 6.39], [13.39, 1.48, 12.76], [14.61, 9.58, 5.95], [5.67, 14.83, 6.95], [11.09, 12.79, 3.37], [14.3, 3.14, 9.56], [1.31, 9.64, 12.21], [2.27, 7.38, 6.56], [8.42, 0.52, 4.45], [11.13, 9.28, 5.16], [10.88, 3.72, 14.15], [10.68, 7.41, 8.46], [5.49, 1.2, 1.99], [8.39, 8.24, 2.97], [7.63, 13.04, 1.13], [12.38, 14.97, 9.36], [12.36, 6.17, 11.64], [0.91, 5.66, 3.62], [8.28, 1.99, 7.88], [5.43, 10.08, 2.19], [3.52, 9.47, 9.43], [5.49, 13.13, 3.95], [10.7, 2.94, 10.47], [1.89, 9.03, 3.27], [12.19, 6.42, 3.33], [14.38, 13.31, 14.32], [14.88, 8.01, 9.41], [8.33, 11.36, 5.39], [13.75, 5.89, 6.77]], "Si": [[14.13, 14.33, 12.36], [13.85, 5.38, 4.52], [12.72, 1.87, 10.58], [5.59, 13.92, 1.8], [10.76, 4.59, 12.1], [7.04, 1.42, 6.04], [0.09, 7.72, 7.17], [8.63, 0.07, 0.81], [10.58, 7.34, 10.72], [10.62, 11.52, 5.2], [2.92, 3.54, 11.64], [3.25, 10.69, 2.54], [13.04, 7.46, 1.44], [6.91, 0.38, 8.79], [1.83, 9.36, 5.52], [3.08, 5.52, 13.95], [7.72, 1.44, 2.46], [3.34, 12.39, 4.13], [12.51, 13.35, 11.03], [8.87, 9.18, 5.01], [1.37, 9.77, 9.96]], "Te": [[2.84, 3.77, 0.74], [6.87, 6.78, 0.0], [3.72, 13.73, 0.13], [14.2, 2.28, 2.02], [3.31, 11.23, 6.36], [1.44, 14.63, 11.17], [6.51, 11.77, 11.54], [14.16, 5.87, 14.83], [1.84, 14.39, 3.69], [10.04, 4.66, 5.96], [11.1, 0.29, 0.85], [4.93, 10.47, 13.46], [7.36, 9.09, 13.49], [10.6, 13.14, 12.61], [1.3, 2.72, 5.67], [0.45, 11.96, 9.02], [5.72, 3.37, 5.26], [2.25, 1.57, 13.12], [8.56, 13.78, 9.78], [3.08, 3.02, 9.18], [12.06, 1.46, 5.45], [5.04, 4.55, 12.66], [12.62, 9.68, 13.72], [5.32, 0.82, 10.7], [14.51, 13.02, 3.24], [10.88, 8.19, 0.31], [8.66, 5.89, 11.57], [2.81, 7.8, 14.99], [13.02, 11.03, 10.18], [8.56, 3.77, 2.07], [10.43, 9.69, 11.59], [11.98, 12.66, 6.94], [1.37, 5.46, 12.1], [7.61, 1.09, 13.7], [14.17, 9.73, 1.3], [1.99, 11.48, 0.53], [1.1, 0.23, 6.8], [4.62, 6.46, 3.59]]}}, "density": {"method": "The volume that VASP's r²SCAN+rVV10 gave after the learned potential's quench.", "known_error": "It was about 4% under the measured density in 32 chalcogenide glasses and films.", "g_per_cm3": 4.22}, "thermal_conductivity": {"method": "Calculated by the harmonic theory of Allen and Feldman, in r²SCAN+rVV10 without spin, by our plane-wave PAW DFT code. That relaxed the cell's atoms again at its volume, to 0.003 eV/Å, and found its force constants by perturbation theory, at 300 eV and Γ. They were interpolated to 4×4×4 wavevectors, with the long-ranged forces of the Born charges. A mode's diffusivity sums its couplings to the others by the heat flux, and we gave that sum's delta function a Gaussian's standard deviation of 0.38 meV, which is four spacings of the lower half of the modes. The modes have Bose–Einstein statistics, and the structure is frozen at every temperature. Anharmonicity, the long free paths of sound waves, any electrons' heat and a film's interfaces are left out.", "known_error": "It usually reads low, and it failed its check on changes. For about 35 chalcogenide glasses and films at room temperature, it gave a median of about 0.75 of the measured value, and 0.6 to 1.15 for eight in ten. Most bulk selenides read about 0.7, as did Ge₂Sb₂Te₅, the best-measured film, while one laboratory's films and two Te-rich glasses mostly read high. It followed the changes among bulk Ge–Ga–Se glasses, but among like tellurides it did worse than assuming none. Other temperatures are unchecked, and many such glasses soften or crystallise below 600 K.", "at_300_k_w_per_m_k": 0.128, "along_x_y_and_z_at_300_k_w_per_m_k": [0.0946, 0.149, 0.14], "by_temperature_w_per_m_k": {"100 K": 0.117, "150 K": 0.123, "200 K": 0.125, "250 K": 0.127, "300 K": 0.128, "400 K": 0.129, "500 K": 0.129, "600 K": 0.129}}, "dielectric_response": {"method": "Perturbation theory in r²SCAN+rVV10 by our DFT code, on one shifted k-point, with the ions' part from the harmonic modes at Γ. One soft mode can dominate that part in a cell.", "known_error": "These weren't checked against measurements, and defect levels in a quenched cell's gap can inflate them. In 99 chalcogenide cells the electronic constant was a median 6% above that of a method in VASP, and the static one 9%.", "electronic_dielectric_constant": 7.96, "static_dielectric_constant": 13.2, "mean_born_charges_e": {"Ge": 2.07, "Se": -1.47, "Si": 2.15, "Te": -0.72}}, "run_times": ["r²SCAN+rVV10 relaxation, perturbation theory with a field and Allen–Feldman sums in our DFT code (100 atoms): 1,123 s on 16 vCPUs (AMD EPYC)."]}